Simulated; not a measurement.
{"material": "CrSi on Ga₂AsSb(110)", "family": "semiconductors under one contact", "design": {"semiconductor": "Ga2AsSb", "face": "(110)", "contact": "CrSi"}, "method": "Our DFT code. The contact is strained by up to 7% to fit the semiconductor's face, in up to eight orientations. For each, the learned potential PET-MAD searches where the two crystals end and how their outer atoms lie. Cells are ranked by its interface energy plus its energy for straining 1 nm of the contact. The lowest four, of those within 0.4 J/m² of the lowest, are relaxed in r²SCAN with PAW at 480 eV. Each alternates semiconductor and contact, with no vacuum and two interfaces, which are searched separately. Unless the face is polar, its barrier is the mean of the two. The electrostatic potential in the semiconductor's middle places the bulk's HSE06 band edges against r²SCAN's Fermi level, and the result is the mean over the cells. A cell's k-mesh is shifted to leave out the zone's centre and its other high-symmetry points, so that r²SCAN's narrow gap holds the Fermi level back less. VASP supplied the edges' small steps from the k-mesh to the true extrema, and the valence edge's rise by spin–orbit coupling.", "check_against_measurements": {"summary": "The calculated electron barriers were compared with 84 published values, for cleanly laid metals and a few silicides on 16 semiconductors, and their difference between two semiconductors under one contact was 0.42 eV off (root mean square), or 0.38 eV without two partly finished cases. Diamond, SiC, GaN and ZnO were then set aside, as their barriers had been 0.6 to 1.2 eV off in separate checks of changing the contact, and on the other eleven it was 0.30 eV off, against 0.58 eV for predicting none, with barriers that were 0.16 eV too low on average, and nearly 0.4 eV on ZnS, ZnTe and CdTe. The difference between two contacts on one III–V crystal was worse than predicting none, and so was that between two nitrides or other such compounds on Si or Ge. On Ge, counting a later comparison, six of the seven contacts that were calculated under 0.35 eV measure 0.49 to 0.60. The ordered alloys, InAs, GaSb, AlSb, AlP, BP, BAs, BeTe, CdSe, the polar faces of CdS, compound contacts on any of these but Si and Ge, hole barriers, interface energies and the effect of changing the face are unchecked.", "properties": {"electron barrier": {"bar": "missed, with an error in a change of 0.42 eV, against a bar of 0.40 and 1.50 for predicting no change, once two partly finished cases are counted", "least_change_taken_as_resolved": "0.45 eV"}}, "failed": {"a barrier's change between two contacts on one III–V crystal": "an error in a change of 0.22 eV, against a bar of 0.40 and 0.17 for predicting no change", "a barrier's change between two nitrides or other such compounds on Si or Ge": "an error in a change of 0.36 eV, against a bar of 0.40 and 0.26 for predicting no change"}}, "no_result": "2 of its 2 cells gave no result, as their electrons didn't reach self-consistency, their distances or energies were impossible, or their runs were lost.", "run_times": ["structure search with the learned potential PET-MAD, 2 runs (198 to 199 atoms): 1,217 to 1,834 s each on 16 vCPUs (AMD EPYC)."]}